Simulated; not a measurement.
{"formula": "NiBi2", "space_group": "C2/m", "property": "optical response and colour of a metal", "method": {"name": "r²SCAN", "program": "dft", "known_error": "In our tests on 21 metals, its reflectance near 633 nm missed the measured one by 4 percentage points in the median, but by 19 to 28 in copper, TiN and AuAl₂, and in an earlier test by 38 in VN."}, "notes": ["The spectrum is that of independent particles, without local fields or spin–orbit coupling. The free electrons' damping isn't calculated, but taken as 0.1 eV. The transitions between bands are smeared by 0.1 eV, and their lifetimes, which would smooth peaks and dips, are left out.", "A reflectance is a flat surface's at normal incidence, and the colour is that of its mirror reflection in daylight. They and ε are means over polarisations. The film is free-standing and has that mean ε, and the sunlight is AM1.5G. The sphere is far smaller than the wavelength, and a value for a range is a mean over photon energy.", "Local fields would change ε most for light polarised perpendicular to its layers.", "The lowest plasmon is taken as the first energy at which ε₁ rises through zero with an ε₂ under 2, or under 5 if that zero is sharp. The strongest peak of energy loss can lie far higher. Over 8 eV ε₁ often grazes zero, so the plasmon can be many eV wide, and another zero could have counted. Its energy hasn't been tested against measurement.", "The remaining notes are on the crystal's structure and ground state.", "The measured crystal that matches it was made under high pressure, and may be only metastable at normal pressure.", "A real form can lie above another if it is made at high pressure or temperature. DFT can also misrank two forms, as r²SCAN puts rutile above anatase, and hcp Co above bcc."], "caution": "The crystal's structure or ground state is in some doubt; see the notes after the results.", "values": {"unscreened_plasma_energy_of_free_electrons_eV": 4.17, "least_unscreened_plasma_energy_over_polarisations_eV": 3.46, "polarisation_of_plasmon_and_onset": "in the direction in which the crystal conducts best", "lowest_plasmon_eV": 16.1, "interband_onset_eV": null, "reflectance_percent": {"450 nm": 57, "550 nm": 58, "633 nm": 59, "650 nm": 60}, "permittivity_at_633_nm": {"ε1": -1.9, "ε2": 27}, "interband_ε2": {"0.5 eV": 66, "0.75 eV": 44, "1 eV": 37, "1.25 eV": 35, "1.5 eV": 31, "2 eV": 26, "3 eV": 18, "5 eV": 7.7}, "plasmonic_quality_−ε1/ε2_at_633_nm": 0.07, "colour_CIELAB": {"L*": 81, "a*": 0, "b*": 1, "C*": 1}, "sunlight_absorbed_by_an_opaque_piece_percent": 39, "daylight_through_a_10_nm_film_percent": 17, "width_of_hyperbolic_range_eV": 0.0, "absorption_of_a_small_sphere_in_water_um2_per_um3": {"400 to 700 nm": 12, "700 to 1350 nm": 4.3}, "mean_interband_ε2_from_800_to_2500_nm": 40}, "structure": {"cell": {"a": 13.041, "b": 4.059, "c": 5.555, "beta": 100.13}, "sites": [["Ni", "4i", 0.2307, 0, 0.3506], ["Bi", "4i", 0.1632, 0, 0.8193], ["Bi", "4i", 0.4099, 0, 0.6897]], "relaxed_in": "r²SCAN", "starting_structure": "a measured one from the Crystallography Open Database"}, "ground_state": {"method": "r²SCAN", "program": "dft", "energy_above_hull_meV_per_atom": 21, "magnetic_order": "none"}, "notes_on_the_results": {"notes": ["The free electrons' plasma energy is 4.17 eV (4.8 along b, 4.1 at 20° from c and 3.5 at 30° from a). The plasmon is given for light polarised in the direction in which the crystal conducts best. That polarisation's ε₁ first rises through zero at 1.11 eV, but with an ε₂ of 29 that is too damped to count as a plasmon. The lowest zero that is sharp, or has little loss, is the plasmon at 16.10 eV.", "For light polarised in the direction in which the crystal conducts best, the ε₂ of the transitions between bands is already over 1 at 0.3 eV, the lowest energy that is looked at, so no onset is given. A clear window, in which it stays under 1 just above the plasmon, is looked for only where the plasmon lies under 5 eV.", "At 633 nm, by axis, ε is −6.4 + 31i along c, −0.08 + 25i perpendicular to the bc plane and 0.65 + 25i along b. Depending on the polarisation, the reflectance runs from 57 to 64%, a contrast of 8 points by the unrounded values.", "The absorption of a small sphere of it in water has no strong, clear peak between 0.5 and 5 eV, but rises to 59 μm² per μm³ by 5 eV. The sphere's plasmon needs ε₁ near −3.5 and a small ε₂.", "From 1.28 eV to 2.35 eV, ε₁ is negative for one polarisation and positive for another, and that is the widest of several such stretches. But to count as hyperbolic it has to be larger in size than ε₂ in both, and no such range is 0.05 eV wide. Within that stretch it comes nearest at 1.76 eV, where ε is −3.7 + 34i at 29° from c and 3.1 + 27i along b.", "The remaining notes are on the crystal's structure and ground state.", "Another structure of this formula, one built by analogy with a form of NiSb₂, in space group Pnnm, lies 7 meV per atom below the crystal."]}, "run_times": {"this_property": ["r²SCAN single point with independent-particle optics (6 atoms, 480 k-points, 51 empty bands): 69 min on 4 vCPUs (Intel Xeon)."]}}